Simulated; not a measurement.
{"formula": "Y7FeCl12", "space_group": "R-3", "property": "relaxed structure and formation energy", "method": {"name": "r²SCAN+rVV10", "program": "dft"}, "notes": ["A learned potential took the relaxation's first steps, and DFT finished it. No distortion of lower symmetry was looked for, except any that an order of spins or orbitals brings, so the crystal may be unstable against one.", "The hull is built from a list of measured and predicted phases of these elements, in the same method. Most of those were relaxed by a learned potential and then loosely by DFT, which in a few left the potential's cell as it was.", "In our tests the cohesive energies of 22 transition metals missed by 0.4 eV per atom on average, and a compound carries its elements' errors in proportion.", "A label such as Y1 counts that element's sites, in the structure's order.", "Our list of phases has no other structure of this formula, so none was compared.", "Its gap is called direct or indirect in the zone of the magnetic cell, which is twice as large as the crystal's primitive cell and folds its bands.", "Without a U, the gap in r²SCAN+rVV10 of a compound with moments on an open d shell can be several times too narrow.", "r²SCAN+rVV10 can choose the wrong magnetic order, or give one to a crystal that really has none.", "r²SCAN puts the magnetic metals Cr, Fe and Co too low in energy beside many of their compounds, so this crystal's energy above the hull may be too high."], "caution": "Some of these results are doubtful; see the notes after them.", "values": {"formation_energy_eV_per_atom": -2.18, "energy_above_hull_meV_per_atom": 40, "cohesive_energy_eV_per_atom": 4.73, "band_gap_eV": 0.21, "gap_is_direct": false, "least_direct_gap_eV": 0.26, "density_g_per_cm3": 3.41, "volume_Å3_per_atom": 26.83, "magnetic_order": "antiferromagnetic", "kind_of_order_is_decided_in_this_method": true, "net_moment_μB_per_formula_unit": 0.0, "dimensions_of_bonding": 3, "is_polar": false, "nearest_neighbours_Å": {"Y–Fe": 2.55, "Y–Cl": 2.66}, "neighbours": {"Y1": "6 Cl at 2.66 Å [YCl₆ octahedron]", "Y2": "1 Fe at 2.55 Å, 5 Cl at 2.75 to 2.86 Å and 4 Y (2 at 3.58 and 2 at 3.63 Å)", "Fe": "6 Y at 2.55 Å [octahedron]", "Cl1": "3 Y (2 at 2.75 and 1 at 2.84 Å)", "Cl2": "3 Y (1 at 2.66, 1 at 2.82 and 1 at 2.86 Å)"}, "lowest_mixture_of_other_formulas": [{"formula": "Y2Cl3", "space_group": "C2/m", "share_of_atoms": 0.75, "formation_energy_eV_per_atom": -2.239, "structure_is_from": "the Materials Project"}, {"formula": "YCl3", "space_group": "Cmcm", "share_of_atoms": 0.2, "formation_energy_eV_per_atom": -2.705, "structure_is_from": "our own calculations"}, {"formula": "Fe", "share_of_atoms": 0.05}], "energy_above_that_mixture_meV_per_atom": 40}, "structure": {"cell": {"a": 13.879, "c": 9.65}, "sites": [["Y", "3a", 0, 0, 0], ["Y", "18f", 0.0422, 0.1675, 0.3494], ["Fe", "3b", 0, 0, 0.5], ["Cl", "18f", 0.0204, 0.5844, 0.1597], ["Cl", "18f", 0.0464, 0.176, 0.8437]], "relaxed_in": "r²SCAN+rVV10", "before_relaxation": {"source": "a guess, made by putting other elements into another crystal's structure, and relaxing or resizing it with learned potentials", "space_group": "R-3", "cell": {"a": 14.041, "c": 9.893}, "sites": [["Y", "3a", 0, 0, 0], ["Y", "18f", 0.0402, 0.1676, 0.3544], ["Fe", "3b", 0, 0, 0.5], ["Cl", "18f", 0.0187, 0.5797, 0.1581], ["Cl", "18f", 0.0422, 0.1671, 0.8399]]}}, "notes_on_the_results": {"notes": ["Through its 6 Cl, Y1 shares edges with 6 Y. Through its 5 Cl, Y2 shares edges with 2 Y, and corners with 6 Y (Y–Cl–Y 79 to 177°). That count leaves out Fe.", "The formation energy is relative to hcp Y (ferromagnetic in r²SCAN+rVV10, unlike the real metal; the moments lower that metal by about 40 meV per Y atom), ferromagnetic bcc Fe and Cl₂ molecules.", "The YCl₃ in the mixture lies 29 meV per atom below a measured form, which is in space group C2/m (COD 1528118).", "In its magnetic order, a distortion strains the crystal by up to 0.8% and shifts atoms by up to 0.03 Å, which is averaged out in the structure that is given."], "on_the_method": {"known_error": "On compounds with a large volume per atom in our tests, it missed measured formation enthalpies by 0.06 eV per atom and volumes by 1.7% on average. Its competing phases and elements may have used any of our builds. Put on one zero, their energies agreed within 0.13 meV per atom in nine of ten, but about one magnetic run in fifty ended in another state."}}, "run_times": {"relaxation_and_ground_state": ["The learned potential PET-OMat, first guess at the structure, which DFT may not use (20 atoms): 12 s on 4 vCPUs (AMD EPYC).", "r²SCAN+rVV10 single point, 19 runs: from 5 s (20 atoms, 4×4×4 k-mesh, light settings) to 4.6 min (40 atoms, 64 k-points, spin-polarised) on 16 vCPUs, summing to 16 min.", "r²SCAN+rVV10 relaxation, 8 runs (spin-polarised): from 29 s (20 atoms, 80 k-points, 6 steps) to 35 min (40 atoms, 100 k-points, 20 steps) on 16 vCPUs, summing to 48 min.", "r²SCAN+rVV10 single point with band energies, 3 runs (40 atoms, 48 k-points, spin-polarised): from 58 s (bands at 15 k-points) to 2.5 min (bands at 91 k-points) on 16 vCPUs (AMD EPYC), summing to 5.2 min.", "Together these used 19 vCPU-hours."]}}